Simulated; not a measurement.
{"material": "amorphous Hf₀.₅La₀.₅O₁.₂₇N₀.₃₂ on InSb", "family": "amorphous insulators on silicon, germanium and other cubic channels", "design": {"channel": "InSb", "host": "La", "guest": "Hf", "share": 0.5, "nitrogen": 0.2}, "what": "one periodic stack of amorphous Hf₀.₅La₀.₅O₁.₂₇N₀.₃₂ and InSb(001), with two interfaces", "formula": "Hf33In48La33N23O93Sb40", "method": "A stack is periodic, with two abrupt interfaces on InSb(001), and has no native oxide, interlayer, hydrogen or fixed charge. Both of the channel's faces end in In. The insulator has just enough extra anions to take the electrons of the faces' cut bonds. The insulator was melted and quenched between the faces by the learned potential PET-MAD, with every mass set to 25 u, under restraints that keep the channel whole, its back bonds free of anions, the anions apart and the film unpolarised. Then r²SCAN relaxed it for up to about eight steps at one k-point, with the channel's inner planes held, and lined up the two sides by the potentials at their atoms. The insulator's edges are medians over 6 cells of the glass alone, which PET-MAD quenched and r²SCAN relaxed. They are from PBE0 with 1/ε∞ of exact exchange, in one snapshot of PET-MAD's zero-point and 300 K vibrations. The channel's edges are HSE06's at r²SCAN's lattice, with the valence edge raised as spin–orbit coupling raises r²SCAN's. The code is our DFT code, but for the channel's lattice and spin–orbit shift and the glass's ε∞, which are VASP's.", "check_against_measurements": {"summary": "This method failed its check, against internal photoemission from one group on 12 channels and photoemission from seven groups on silicon. Between channels, a change in the insulator's conduction edge over the channel's valence edge was 0.68 eV off (root mean square), where 0.5 was allowed and predicting no change gives 0.70. A change of insulator was 0.69 eV off for electrons, against 0.64, and 0.87 for holes, against 0.92. Without silica, both were about twice as far off as predicting no change. Against internal photoemission, the conduction edges of insulators other than silica lay 0.5 eV too low on silicon, on average, and 0.5 eV too high on germanium. Barriers for holes were 0.7 eV too high on average, and Al₂O₃'s and HfO₂'s on silicon 0.9 to 2.3 eV too high. Nine of the alloy channels weren't compared, SiGe among them. The channel's gap, which the barrier for electrons subtracts, is unchecked, as are the density, the permittivity and the bonds.", "properties": {}}, "caveats": ["The potential feels no long-range field, and it sets where the ions near the interface end up, and so the interface's dipole. Melting eight pairs again in r²SCAN moved their mean barriers by up to 0.7 eV, and the standard errors leave that out.", "A stack has a gap if r²SCAN gives it over 0.3 eV at its one k-point. The others are averaged in, and the mean is unsound if they are the majority.", "By our own rule, a cell is partly crystallised if its cations' strongest Bragg peak is over half a perfect crystal's. Glassy ones have 0.15 to 0.4 of it, and some lie between.", "The hybrid's gaps of these glasses can miss those of real films by about 2 eV either way. Silica's is 9.9 eV against a measured 8.9 (Afanas'ev and Stesmans, 2000)."], "caution": "Some of these results are doubtful; see the notes after them.", "this_stack": {"electron_barrier_ev": 2.766, "hole_barrier_ev": 1.643, "r2scan_gap_at_one_k_point_ev": 1.04}, "mean_of_all_stacks": {"electron_barrier_ev": 2.874, "hole_barrier_ev": 1.534, "percent_with_a_gap": 90.0}, "partly_crystallised": false, "strongest_bragg_peak_of_the_cations": 0.148, "mean_atom_of_the_channel_faces": {"bonds_to_insulator_anions": 2.062, "bonds_to_insulator_cations": 0.0, "bonds_along_the_face": 0.0, "share_with_under_four_bonds": 0.062}, "largest_force_left_ev_angstrom": 0.222, "quench_ps": 13.8, "structure_from_learned_potential": {"lattice_angstrom": [[13.113, 0.0, 0.0], [0.0, 13.113, 0.0], [0.0, 0.0, 34.691]], "sites_fractional": [["In", 0.9711, 0.9929, 0.4806], ["In", 0.2908, 0.284, 0.4623], ["In", 0.0301, 0.5206, 0.4763], ["In", 0.2136, 0.7338, 0.4802], ["In", 0.5146, 0.042, 0.4877], ["In", 0.7332, 0.2338, 0.4649], ["In", 0.4671, 0.5149, 0.4779], ["In", 0.7311, 0.7329, 0.4561], ["Sb", 0.1237, 0.378, 0.4261], ["Sb", 0.3895, 0.1207, 0.4259], ["Sb", 0.1118, 0.8779, 0.4333], ["Sb", 0.3619, 0.6436, 0.4265], ["Sb", 0.6165, 0.3917, 0.4309], ["Sb", 0.8733, 0.1169, 0.4235], ["Sb", 0.611, 0.8916, 0.4294], ["Sb", 0.8888, 0.6195, 0.4231], ["In", 0.999, 0.2482, 0.3783], ["In", 0.2487, 0.9984, 0.3807], ["In", 0.003, 0.7547, 0.3777], ["In", 0.2518, 0.5039, 0.3785], ["In", 0.5079, 0.2576, 0.379], ["In", 0.7441, 0.9942, 0.3777], ["In", 0.5026, 0.7555, 0.379], ["In", 0.7491, 0.4972, 0.3789], ["Sb", 0.125, 0.125, 0.3307], ["Sb", 0.375, 0.375, 0.3307], ["Sb", 0.125, 0.625, 0.3307], ["Sb", 0.375, 0.875, 0.3307], ["Sb", 0.625, 0.125, 0.3307], ["Sb", 0.875, 0.375, 0.3307], ["Sb", 0.625, 0.625, 0.3307], ["Sb", 0.875, 0.875, 0.3307], ["In", 0.0, 0.0, 0.2835], ["In", 0.25, 0.25, 0.2835], ["In", 0.0, 0.5, 0.2835], ["In", 0.25, 0.75, 0.2835], ["In", 0.5, 0.0, 0.2835], ["In", 0.75, 0.25, 0.2835], ["In", 0.5, 0.5, 0.2835], ["In", 0.75, 0.75, 0.2835], ["Sb", 0.125, 0.375, 0.2362], ["Sb", 0.375, 0.125, 0.2362], ["Sb", 0.125, 0.875, 0.2362], ["Sb", 0.375, 0.625, 0.2362], ["Sb", 0.625, 0.375, 0.2362], ["Sb", 0.875, 0.125, 0.2362], ["Sb", 0.625, 0.875, 0.2362], ["Sb", 0.875, 0.625, 0.2362], ["In", 0.0, 0.25, 0.189], ["In", 0.25, 0.0, 0.189], ["In", 0.0, 0.75, 0.189], ["In", 0.25, 0.5, 0.189], ["In", 0.5, 0.25, 0.189], ["In", 0.75, 0.0, 0.189], ["In", 0.5, 0.75, 0.189], ["In", 0.75, 0.5, 0.189], ["Sb", 0.125, 0.125, 0.1417], ["Sb", 0.375, 0.375, 0.1417], ["Sb", 0.125, 0.625, 0.1417], ["Sb", 0.375, 0.875, 0.1417], ["Sb", 0.625, 0.125, 0.1417], ["Sb", 0.875, 0.375, 0.1417], ["Sb", 0.625, 0.625, 0.1417], ["Sb", 0.875, 0.875, 0.1417], ["In", 0.9953, 0.0054, 0.0923], ["In", 0.2487, 0.2515, 0.0931], ["In", 0.9985, 0.4995, 0.097], ["In", 0.2496, 0.7528, 0.0979], ["In", 0.4998, 0.9997, 0.0917], ["In", 0.7501, 0.2499, 0.0917], ["In", 0.4983, 0.4979, 0.0942], ["In", 0.7402, 0.7605, 0.0947], ["Sb", 0.1236, 0.3904, 0.0459], ["Sb", 0.3699, 0.1223, 0.0435], ["Sb", 0.1432, 0.888, 0.0514], ["Sb", 0.3801, 0.6416, 0.0494], ["Sb", 0.5982, 0.3527, 0.0455], ["Sb", 0.8709, 0.1259, 0.0374], ["Sb", 0.6235, 0.8746, 0.0399], ["Sb", 0.8666, 0.6235, 0.0532], ["In", 0.0181, 0.2509, 0.9966], ["In", 0.2828, 0.9722, 0.9923], ["In", 0.0164, 0.7451, 0.0195], ["In", 0.2251, 0.557, 0.0051], ["In", 0.5032, 0.2046, 0.9853], ["In", 0.7156, 0.0233, 0.9886], ["In", 0.4725, 0.769, 0.9921], ["In", 0.729, 0.4946, 0.0146], ["N", 0.2539, 0.5082, 0.8413], ["La", 0.3808, 0.7693, 0.8977], ["Hf", 0.79, 0.7009, 0.7785], ["O", 0.1939, 0.2957, 0.6595], ["O", 0.2294, 0.0122, 0.7695], ["O", 0.6124, 0.7785, 0.7858], ["N", 0.5242, 0.7121, 0.7128], ["O", 0.8754, 0.5833, 0.6883], ["La", 0.4049, 0.2764, 0.8749], ["Hf", 0.7051, 0.1204, 0.7192], ["La", 0.9299, 0.1703, 0.5535], ["O", 0.8165, 0.1886, 0.9215], ["N", 0.9503, 0.362, 0.7607], ["O", 0.1488, 0.2285, 0.9623], ["La", 0.4812, 0.0132, 0.8249], ["N", 0.0563, 0.0733, 0.6997], ["O", 0.3916, 0.3806, 0.4927], ["N", 0.2909, 0.4737, 0.9604], ["O", 0.4799, 0.7059, 0.6266], ["La", 0.0085, 0.643, 0.5624], ["O", 0.4796, 0.1053, 0.8834], ["O", 0.1166, 0.1862, 0.5843], ["O", 0.7529, 0.7715, 0.7273], ["O", 0.4575, 0.6791, 0.8448], ["O", 0.0207, 0.3495, 0.8497], ["N", 0.1391, 0.5792, 0.7776], ["Hf", 0.4067, 0.018, 0.5725], ["N", 0.2306, 0.6662, 0.5898], ["Hf", 0.2123, 0.8297, 0.5814], ["Hf", 0.0567, 0.0328, 0.7624], ["O", 0.8036, 0.8553, 0.8112], ["La", 0.06, 0.2736, 0.7136], ["O", 0.0686, 0.9602, 0.8165], ["Hf", 0.2434, 0.4996, 0.9027], ["O", 0.3604, 0.1707, 0.6012], ["O", 0.6655, 0.3292, 0.9089], ["Hf", 0.2699, 0.533, 0.7415], ["O", 0.0622, 0.8157, 0.5725], ["La", 0.5024, 0.5347, 0.6988], ["N", 0.9726, 0.3587, 0.6527], ["O", 0.4523, 0.3474, 0.6661], ["La", 0.9722, 0.5227, 0.9552], ["La", 0.1898, 0.6336, 0.6529], ["O", 0.3768, 0.4052, 0.7423], ["La", 0.1091, 0.3688, 0.603], ["O", 0.7169, 0.7555, 0.9112], ["N", 0.2444, 0.9996, 0.569], ["O", 0.258, 0.4354, 0.5702], ["N", 0.5888, 0.0828, 0.9577], ["La", 0.6521, 0.1558, 0.5619], ["N", 0.2378, 0.3253, 0.9027], ["O", 0.3817, 0.5779, 0.7787], ["Hf", 0.123, 0.7324, 0.7485], ["O", 0.3021, 0.5111, 0.6846], ["La", 0.7616, 0.3983, 0.7345], ["La", 0.9732, 0.8108, 0.8271], ["Hf", 0.3137, 0.33, 0.696], ["Hf", 0.6345, 0.7161, 0.6418], ["O", 0.0278, 0.6467, 0.8533], ["O", 0.9795, 0.3424, 0.5607], ["O", 0.0433, 0.5512, 0.6228], ["O", 0.2881, 0.7818, 0.5307], ["O", 0.8706, 0.6593, 0.9413], ["O", 0.3846, 0.875, 0.5998], ["O", 0.2759, 0.0685, 0.8415], ["N", 0.5939, 0.1319, 0.6783], ["Hf", 0.2673, 0.5738, 0.547], ["O", 0.1046, 0.6484, 0.9803], ["La", 0.515, 0.3074, 0.7719], ["O", 0.4168, 0.5869, 0.5313], ["N", 0.0941, 0.1813, 0.783], ["O", 0.6413, 0.6936, 0.5832], ["O", 0.6864, 0.2413, 0.754], ["O", 0.226, 0.6604, 0.8945], ["La", 0.3938, 0.3052, 0.5537], ["Hf", 0.2248, 0.9268, 0.8224], ["O", 0.4617, 0.6683, 0.9446], ["O", 0.7736, 0.0049, 0.6809], ["Hf", 0.1659, 0.6366, 0.833], ["O", 0.9479, 0.8603, 0.8948], ["La", 0.8704, 0.8825, 0.5845], ["O", 0.6681, 0.5581, 0.9639], ["O", 0.5807, 0.2594, 0.8436], ["O", 0.8051, 0.5515, 0.7702], ["O", 0.8186, 0.1019, 0.8444], ["Hf", 0.1194, 0.925, 0.6818], ["La", 0.8924, 0.5151, 0.8383], ["O", 0.2645, 0.6943, 0.7265], ["La", 0.2028, 0.0693, 0.9063], ["O", 0.2668, 0.2225, 0.5182], ["O", 0.4044, 0.4745, 0.8899], ["O", 0.9712, 0.328, 0.9433], ["O", 0.6345, 0.5688, 0.656], ["N", 0.836, 0.4772, 0.9026], ["La", 0.4081, 0.8206, 0.6653], ["Hf", 0.4855, 0.2056, 0.642], ["O", 0.3436, 0.0836, 0.9442], ["O", 0.5189, 0.4339, 0.8225], ["Hf", 0.8388, 0.4037, 0.5484], ["O", 0.064, 0.6703, 0.7004], ["N", 0.7769, 0.2919, 0.5917], ["La", 0.1539, 0.3842, 0.8037], ["O", 0.2684, 0.2211, 0.7362], ["N", 0.8318, 0.529, 0.5925], ["O", 0.1887, 0.8201, 0.6435], ["O", 0.4621, 0.9021, 0.7359], ["O", 0.7728, 0.3802, 0.8274], ["Hf", 0.6468, 0.399, 0.8564], ["N", 0.9442, 0.7128, 0.77], ["O", 0.7309, 0.0098, 0.5963], ["O", 0.2645, 0.9836, 0.6797], ["O", 0.9216, 0.1339, 0.6238], ["La", 0.4281, 0.7482, 0.7728], ["O", 0.6668, 0.6672, 0.5026], ["N", 0.6687, 0.0025, 0.7552], ["La", 0.8947, 0.7637, 0.6883], ["Hf", 0.9032, 0.5001, 0.6423], ["Hf", 0.7668, 0.9987, 0.7999], ["O", 0.2088, 0.8895, 0.8796], ["O", 0.8437, 0.1888, 0.6957], ["Hf", 0.7354, 0.598, 0.9154], ["O", 0.3637, 0.1777, 0.676], ["O", 0.6534, 0.9861, 0.8417], ["O", 0.7832, 0.6627, 0.8387], ["O", 0.896, 0.9923, 0.5337], ["O", 0.975, 0.9166, 0.6532], ["N", 0.5922, 0.8686, 0.6647], ["O", 0.1559, 0.9536, 0.9532], ["Hf", 0.7417, 0.6249, 0.5501], ["La", 0.6442, 0.7982, 0.8512], ["O", 0.9652, 0.8253, 0.9718], ["O", 0.0591, 0.106, 0.5083], ["O", 0.8259, 0.4015, 0.9832], ["La", 0.1118, 0.8003, 0.9294], ["O", 0.8554, 0.7309, 0.5511], ["Hf", 0.612, 0.8422, 0.7261], ["O", 0.9026, 0.0553, 0.7726], ["O", 0.9142, 0.5196, 0.5187], ["O", 0.7681, 0.3943, 0.6646], ["La", 0.6629, 0.1462, 0.8862], ["Hf", 0.4126, 0.5375, 0.8349], ["O", 0.5246, 0.0595, 0.6108], ["Hf", 0.8485, 0.2723, 0.6435], ["Hf", 0.8098, 0.3426, 0.9316], ["Hf", 0.0791, 0.3102, 0.902], ["O", 0.6176, 0.5327, 0.8861], ["O", 0.4827, 0.9329, 0.5326], ["N", 0.1418, 0.6035, 0.5096], ["La", 0.4971, 0.494, 0.9456], ["N", 0.0838, 0.879, 0.7343], ["O", 0.6514, 0.124, 0.4967], ["O", 0.1762, 0.7757, 0.8061], ["N", 0.3929, 0.8832, 0.9617], ["O", 0.5462, 0.2823, 0.5956], ["O", 0.4204, 0.1367, 0.782], ["La", 0.3827, 0.0529, 0.7232], ["O", 0.0918, 0.4736, 0.9109], ["N", 0.4314, 0.3027, 0.9462], ["Hf", 0.1802, 0.1171, 0.5402], ["O", 0.1725, 0.4096, 0.7321], ["O", 0.7837, 0.7712, 0.6374], ["O", 0.8148, 0.2741, 0.5145], ["O", 0.0514, 0.1594, 0.8911], ["Hf", 0.6452, 0.0016, 0.6439], ["O", 0.7967, 0.9598, 0.9415], ["Hf", 0.4705, 0.0045, 0.9304], ["Hf", 0.2811, 0.3183, 0.959], ["Hf", 0.8499, 0.8157, 0.9346], ["La", 0.9117, 0.057, 0.8985], ["La", 0.2219, 0.1237, 0.6376], ["La", 0.6559, 0.4305, 0.6113], ["La", 0.9792, 0.5374, 0.7409], ["Hf", 0.9182, 0.0558, 0.6714], ["O", 0.3697, 0.8762, 0.8183], ["La", 0.4682, 0.7545, 0.5579], ["O", 0.2944, 0.2858, 0.8203], ["O", 0.5958, 0.4358, 0.7392], ["O", 0.5013, 0.8983, 0.8885], ["O", 0.6918, 0.4722, 0.5448], ["Hf", 0.2525, 0.1612, 0.7902], ["O", 0.4692, 0.1354, 0.5372], ["La", 0.9201, 0.2354, 0.8065]]}, "structure_after_r2scan": {"lattice_angstrom": [[13.113, 0.0, 0.0], [0.0, 13.113, 0.0], [0.0, 0.0, 34.691]], "sites_fractional": [["In", 0.9718, 0.994, 0.4788], ["In", 0.3096, 0.2907, 0.4614], ["In", 0.0333, 0.5121, 0.4738], ["In", 0.2144, 0.7283, 0.4777], ["In", 0.5171, 0.0357, 0.487], ["In", 0.7346, 0.2257, 0.4642], ["In", 0.4997, 0.5225, 0.4819], ["In", 0.7405, 0.7237, 0.4657], ["Sb", 0.1347, 0.3737, 0.4253], ["Sb", 0.3935, 0.119, 0.4249], ["Sb", 0.112, 0.8754, 0.432], ["Sb", 0.3721, 0.6355, 0.4284], ["Sb", 0.6219, 0.386, 0.43], ["Sb", 0.8759, 0.1163, 0.4212], ["Sb", 0.6211, 0.8814, 0.4323], ["Sb", 0.8903, 0.6186, 0.4239], ["In", 0.0025, 0.2502, 0.3783], ["In", 0.2482, 0.9991, 0.3814], ["In", 0.0014, 0.7545, 0.3777], ["In", 0.2562, 0.5068, 0.3788], ["In", 0.5085, 0.257, 0.3786], ["In", 0.7436, 0.9915, 0.3783], ["In", 0.5027, 0.7541, 0.3806], ["In", 0.7503, 0.498, 0.3793], ["Sb", 0.125, 0.125, 0.3307], ["Sb", 0.375, 0.375, 0.3307], ["Sb", 0.125, 0.625, 0.3307], ["Sb", 0.375, 0.875, 0.3307], ["Sb", 0.625, 0.125, 0.3307], ["Sb", 0.875, 0.375, 0.3307], ["Sb", 0.625, 0.625, 0.3307], ["Sb", 0.875, 0.875, 0.3307], ["In", 0.0, 0.0, 0.2835], ["In", 0.25, 0.25, 0.2835], ["In", 0.0, 0.5, 0.2835], ["In", 0.25, 0.75, 0.2835], ["In", 0.5, 0.0, 0.2835], ["In", 0.75, 0.25, 0.2835], ["In", 0.5, 0.5, 0.2835], ["In", 0.75, 0.75, 0.2835], ["Sb", 0.125, 0.375, 0.2362], ["Sb", 0.375, 0.125, 0.2362], ["Sb", 0.125, 0.875, 0.2362], ["Sb", 0.375, 0.625, 0.2362], ["Sb", 0.625, 0.375, 0.2362], ["Sb", 0.875, 0.125, 0.2362], ["Sb", 0.625, 0.875, 0.2362], ["Sb", 0.875, 0.625, 0.2362], ["In", 0.0, 0.25, 0.189], ["In", 0.25, 0.0, 0.189], ["In", 0.0, 0.75, 0.189], ["In", 0.25, 0.5, 0.189], ["In", 0.5, 0.25, 0.189], ["In", 0.75, 0.0, 0.189], ["In", 0.5, 0.75, 0.189], ["In", 0.75, 0.5, 0.189], ["Sb", 0.125, 0.125, 0.1417], ["Sb", 0.375, 0.375, 0.1417], ["Sb", 0.125, 0.625, 0.1417], ["Sb", 0.375, 0.875, 0.1417], ["Sb", 0.625, 0.125, 0.1417], ["Sb", 0.875, 0.375, 0.1417], ["Sb", 0.625, 0.625, 0.1417], ["Sb", 0.875, 0.875, 0.1417], ["In", 0.9945, 0.0052, 0.092], ["In", 0.2505, 0.2504, 0.0924], ["In", 0.997, 0.5002, 0.0971], ["In", 0.2505, 0.752, 0.0978], ["In", 0.5015, 0.9984, 0.0913], ["In", 0.7507, 0.2495, 0.091], ["In", 0.4988, 0.4973, 0.0936], ["In", 0.7401, 0.7606, 0.0943], ["Sb", 0.1227, 0.3871, 0.047], ["Sb", 0.3745, 0.1222, 0.0421], ["Sb", 0.1427, 0.8865, 0.0515], ["Sb", 0.3801, 0.6406, 0.0485], ["Sb", 0.5946, 0.3468, 0.0452], ["Sb", 0.8721, 0.1252, 0.0366], ["Sb", 0.6223, 0.8734, 0.0387], ["Sb", 0.8655, 0.6227, 0.053], ["In", 0.0261, 0.2448, 0.996], ["In", 0.286, 0.97, 0.9927], ["In", 0.0191, 0.7396, 0.0189], ["In", 0.2263, 0.5485, 0.0052], ["In", 0.5026, 0.1995, 0.9799], ["In", 0.716, 0.0219, 0.9869], ["In", 0.4685, 0.7694, 0.9898], ["In", 0.7294, 0.4883, 0.0156], ["N", 0.2484, 0.507, 0.8406], ["La", 0.3821, 0.7684, 0.8946], ["Hf", 0.8082, 0.6948, 0.7755], ["O", 0.1952, 0.2963, 0.656], ["O", 0.2346, 0.0146, 0.7695], ["O", 0.5773, 0.8141, 0.788], ["N", 0.5096, 0.708, 0.7166], ["O", 0.881, 0.5883, 0.6835], ["La", 0.3972, 0.2374, 0.8731], ["Hf", 0.7011, 0.1207, 0.7193], ["La", 0.9348, 0.1665, 0.5549], ["O", 0.8168, 0.1837, 0.9214], ["N", 0.9515, 0.3572, 0.757], ["O", 0.1622, 0.2121, 0.9669], ["La", 0.5125, 0.9949, 0.8098], ["N", 0.0583, 0.0726, 0.6961], ["O", 0.413, 0.3834, 0.4918], ["N", 0.2901, 0.4686, 0.9594], ["O", 0.4773, 0.7048, 0.6262], ["La", 0.9932, 0.6376, 0.5556], ["O", 0.4962, 0.0832, 0.8753], ["O", 0.1189, 0.1886, 0.5803], ["O", 0.7428, 0.7601, 0.7283], ["O", 0.4483, 0.6772, 0.8417], ["O", 0.024, 0.3543, 0.8456], ["N", 0.1402, 0.5806, 0.7744], ["Hf", 0.4072, 0.0171, 0.5715], ["N", 0.2512, 0.672, 0.5869], ["Hf", 0.2054, 0.8319, 0.5776], ["Hf", 0.0628, 0.0304, 0.7603], ["O", 0.8093, 0.8485, 0.8056], ["La", 0.067, 0.27, 0.7124], ["O", 0.0698, 0.9597, 0.8146], ["Hf", 0.2425, 0.5031, 0.9014], ["O", 0.3634, 0.1655, 0.5985], ["O", 0.67, 0.3282, 0.9086], ["Hf", 0.2687, 0.5368, 0.7364], ["O", 0.0547, 0.8066, 0.5683], ["La", 0.5026, 0.5348, 0.697], ["N", 0.974, 0.3657, 0.6509], ["O", 0.4583, 0.3457, 0.6618], ["La", 0.974, 0.5171, 0.9572], ["La", 0.1866, 0.6345, 0.6477], ["O", 0.378, 0.4108, 0.7371], ["La", 0.1087, 0.3707, 0.6016], ["O", 0.7265, 0.7466, 0.9094], ["N", 0.2421, 0.0002, 0.5669], ["O", 0.2607, 0.4343, 0.5688], ["N", 0.5927, 0.0803, 0.9533], ["La", 0.6569, 0.1504, 0.5613], ["N", 0.233, 0.3204, 0.901], ["O", 0.3691, 0.5775, 0.7782], ["Hf", 0.116, 0.735, 0.7449], ["O", 0.2999, 0.5075, 0.6787], ["La", 0.7622, 0.3956, 0.7345], ["La", 0.9781, 0.8121, 0.8265], ["Hf", 0.3176, 0.3331, 0.6911], ["Hf", 0.6321, 0.7162, 0.636], ["O", 0.0308, 0.6474, 0.8488], ["O", 0.9751, 0.34, 0.5598], ["O", 0.0393, 0.5529, 0.6154], ["O", 0.2794, 0.7934, 0.5261], ["O", 0.8691, 0.6539, 0.9469], ["O", 0.3811, 0.8785, 0.5992], ["O", 0.2628, 0.0835, 0.8429], ["N", 0.5885, 0.1225, 0.6781], ["Hf", 0.2683, 0.5701, 0.5451], ["O", 0.1072, 0.6423, 0.981], ["La", 0.5095, 0.313, 0.772], ["O", 0.415, 0.5881, 0.5294], ["N", 0.0986, 0.1814, 0.7799], ["O", 0.6328, 0.6982, 0.5775], ["O", 0.6772, 0.2448, 0.7513], ["O", 0.2245, 0.6611, 0.8938], ["La", 0.399, 0.3026, 0.5524], ["Hf", 0.2278, 0.9354, 0.8238], ["O", 0.4563, 0.6673, 0.9438], ["O", 0.7709, 0.0013, 0.6824], ["Hf", 0.1689, 0.6386, 0.829], ["O", 0.9488, 0.8549, 0.8941], ["La", 0.8619, 0.876, 0.5797], ["O", 0.6645, 0.5516, 0.9658], ["O", 0.569, 0.2651, 0.8451], ["O", 0.8234, 0.5454, 0.7674], ["O", 0.8268, 0.104, 0.842], ["Hf", 0.1174, 0.9228, 0.6786], ["La", 0.8944, 0.5097, 0.8377], ["O", 0.2606, 0.6918, 0.7205], ["La", 0.1958, 0.0721, 0.909], ["O", 0.2725, 0.224, 0.5148], ["O", 0.4008, 0.4856, 0.8889], ["O", 0.9767, 0.3225, 0.9436], ["O", 0.6333, 0.572, 0.6522], ["N", 0.841, 0.4737, 0.9039], ["La", 0.3984, 0.8179, 0.6643], ["Hf", 0.4867, 0.1987, 0.6402], ["O", 0.356, 0.0907, 0.9331], ["O", 0.527, 0.4454, 0.8194], ["Hf", 0.8344, 0.3956, 0.5464], ["O", 0.062, 0.6862, 0.6939], ["N", 0.7774, 0.2885, 0.5918], ["La", 0.1629, 0.3881, 0.8008], ["O", 0.2705, 0.228, 0.7339], ["N", 0.828, 0.5339, 0.587], ["O", 0.1854, 0.821, 0.6386], ["O", 0.4558, 0.9062, 0.7329], ["O", 0.7667, 0.3822, 0.8266], ["Hf", 0.6431, 0.4014, 0.8567], ["N", 0.9558, 0.7155, 0.7644], ["O", 0.7353, 0.0047, 0.597], ["O", 0.2623, 0.9826, 0.6758], ["O", 0.9257, 0.1364, 0.624], ["La", 0.4051, 0.7528, 0.7738], ["O", 0.6436, 0.6265, 0.4963], ["N", 0.6674, 0.0159, 0.7605], ["La", 0.887, 0.7674, 0.686], ["Hf", 0.8998, 0.5032, 0.638], ["Hf", 0.7781, 0.9964, 0.7992], ["O", 0.2034, 0.8929, 0.8795], ["O", 0.8398, 0.1892, 0.6941], ["Hf", 0.7384, 0.592, 0.919], ["O", 0.3619, 0.1795, 0.6726], ["O", 0.6718, 0.9768, 0.8429], ["O", 0.7915, 0.6605, 0.8334], ["O", 0.8934, 0.99, 0.5308], ["O", 0.9694, 0.9155, 0.6517], ["N", 0.5906, 0.8599, 0.6641], ["O", 0.1598, 0.9513, 0.9553], ["Hf", 0.7272, 0.6136, 0.5475], ["La", 0.6508, 0.7911, 0.85], ["O", 0.9718, 0.8203, 0.9709], ["O", 0.0615, 0.1034, 0.5066], ["O", 0.8269, 0.397, 0.9838], ["La", 0.1164, 0.7987, 0.9291], ["O", 0.8334, 0.7232, 0.5356], ["Hf", 0.5988, 0.8275, 0.7263], ["O", 0.9084, 0.0519, 0.7691], ["O", 0.9112, 0.5036, 0.513], ["O", 0.7706, 0.3984, 0.6624], ["La", 0.6656, 0.1465, 0.8817], ["Hf", 0.4105, 0.5344, 0.833], ["O", 0.5295, 0.0552, 0.6089], ["Hf", 0.8521, 0.2745, 0.6435], ["Hf", 0.8115, 0.3376, 0.9322], ["Hf", 0.0758, 0.3164, 0.8981], ["O", 0.6224, 0.5355, 0.8865], ["O", 0.4801, 0.9288, 0.5313], ["N", 0.1396, 0.5998, 0.508], ["La", 0.4925, 0.4917, 0.9444], ["N", 0.0922, 0.884, 0.7323], ["O", 0.6549, 0.1148, 0.4949], ["O", 0.1856, 0.7795, 0.8032], ["N", 0.393, 0.887, 0.9596], ["O", 0.5493, 0.2749, 0.5934], ["O", 0.4235, 0.1331, 0.7797], ["La", 0.3788, 0.0565, 0.7203], ["O", 0.0897, 0.4747, 0.9098], ["N", 0.4321, 0.3018, 0.9429], ["Hf", 0.1843, 0.1188, 0.537], ["O", 0.1682, 0.4164, 0.7283], ["O", 0.7841, 0.7693, 0.6308], ["O", 0.811, 0.2641, 0.5147], ["O", 0.0463, 0.1638, 0.8905], ["Hf", 0.6454, 0.9943, 0.6446], ["O", 0.8013, 0.9527, 0.9426], ["Hf", 0.4789, 0.9979, 0.925], ["Hf", 0.2816, 0.3139, 0.9562], ["Hf", 0.854, 0.8103, 0.9349], ["La", 0.9113, 0.0551, 0.8979], ["La", 0.2193, 0.1231, 0.6349], ["La", 0.651, 0.4206, 0.6119], ["La", 0.9879, 0.5281, 0.7351], ["Hf", 0.9161, 0.055, 0.6709], ["O", 0.371, 0.8847, 0.8214], ["La", 0.4531, 0.754, 0.5587], ["O", 0.3108, 0.2911, 0.8154], ["O", 0.5961, 0.4385, 0.7372], ["O", 0.5196, 0.878, 0.891], ["O", 0.682, 0.4601, 0.5446], ["Hf", 0.2571, 0.1636, 0.7884], ["O", 0.4722, 0.1317, 0.5348], ["La", 0.9297, 0.2325, 0.8044]]}, "definitions": "The barrier for holes is the channel's valence edge less the insulator's, and that for electrons is the insulator's conduction edge less the channel's. By our own rule, the glass's valence edge passes over one filled level for every 20 anions, which in oxides usually puts it 0.2 to 0.7 eV under the highest, and with nitrogen can put it further. Its conduction edge passes over up to as many empty levels that are spread over fewer than ten atoms.", "notes_on_the_results": {"caveats": ["The channel has next to no gap in this calculation, and any that the real one has would lower the barrier for electrons."]}, "run_times": ["r²SCAN and HSE06 on the channel's crystal in our DFT code (8 atoms): 59 s on 16 vCPUs (AMD EPYC).", "melt, quench and vibrations of the glass with PET-MAD, 6 runs (98 atoms): 749 to 2,158 s each on 4 vCPUs (AMD EPYC, Intel Xeon).", "r²SCAN relaxation of the glass in our DFT code, 6 runs (98 atoms): 384 to 1,051 s each on 16 vCPUs (AMD EPYC, Intel Xeon).", "levels of the glass in our DFT code, once with HSE06 and twice with dielectric-dependent PBE0, 6 runs (98 atoms): 467 to 2,624 s each on 16 vCPUs (AMD EPYC, Intel Xeon).", "melt and quench of the insulator on the channel with PET-MAD, 10 runs (270 atoms): 1,353 to 10,587 s each on 16 vCPUs (AMD EPYC).", "r²SCAN relaxation of the stack in our DFT code, 10 runs (270 atoms): 791 to 1,248 s each on 16 vCPUs (AMD EPYC, Intel Xeon)."]}